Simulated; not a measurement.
{"formula": "Nb6NiPd", "space_group": "I4/mmm", "property": "plasma frequency and Fermi velocity", "method": {"name": "r²SCAN", "program": "The DFT code and BoltzTraP2 26.3.1", "known_error": "In our tests on 28 metals, its plasma frequencies missed the measured ones by 13% in the median and were mostly too high, most of all in the magnets Fe and FeSn, at 1.7 and 2.6 times the measured."}, "notes": ["BoltzTraP2 interpolated the bands from 9020 irreducible k-points. The sums over the Fermi surface are at 300 K, without spin–orbit coupling. The plasma frequency is Drude's, unscreened. All electrons are taken to have one mean free path λ, which isn't calculated. Correlations that make electrons heavier are left out.", "These are the figures of the magnetic order that is given, and can change much with that order."], "caution": "The crystal's structure or ground state is in some doubt; see the notes after the results.", "structure": {"cell": {"a": 4.667, "c": 12.312}, "sites": [["Nb", "4e", 0, 0, 0.2477], ["Nb", "8g", 0, 0.5, 0.124], ["Ni", "2a", 0, 0, 0], ["Pd", "2b", 0, 0, 0.5]], "relaxed_in": "r²SCAN", "starting_structure": "a calculated one from the Alexandria database"}, "values": {"plasma_frequency_eV": 4.35, "rms_fermi_velocity_1e5_m_per_s": 3.45, "resistivity_times_mean_free_path_1e-16_ohm_m2": 10.2, "lowest_plasma_frequency_eV": 3.78, "highest_plasma_frequency_eV": 4.61, "resistivity_times_mean_free_path_along_best_axis_1e-16_ohm_m2": 9.06, "resistivity_times_mean_free_path_along_worst_axis_1e-16_ohm_m2": 13.4}, "ground_state": {"method": "r²SCAN", "program": "dft", "energy_above_hull_meV_per_atom": 109, "magnetic_order": "antiferromagnetic", "kind_of_order_is_decided_in_this_method": false}, "notes_on_the_results": {"notes": ["The plasma frequency is 4.61 eV in the ab plane and 3.78 along c, with a root mean square of 4.35. On their own k-mesh, these sums have 1.02 states per eV and atom at the Fermi level.", "The resistivity times λ is 9.06 × 10⁻¹⁶ Ω m² in the ab plane and 13.4 along c, with a harmonic mean of 10.2.", "The remaining notes are on the crystal's structure and ground state.", "The magnetic order is undecided, since the lowest states are too close to rank with confidence. Only some starts reach its moments, and DFT often gives such a metal moments that the real one lacks, so this one's may not be real."]}, "run_times": {"this_property": ["r²SCAN single point with band energies, 48 runs (16 atoms, 392 k-points, spin-polarised): from 23 s (bands at 40 k-points) to 2.6 min (bands at 320 k-points) on 16 vCPUs, summing to 64 min.", "BoltzTraP2, band interpolation and Boltzmann transport, 5 runs (16 atoms, 26 bands): from 6 s (40 irreducible k-points) to 25 s (1,276 irreducible k-points) on 4 vCPUs (AMD EPYC), summing to 57 s.", "BoltzTraP2, band interpolation and Boltzmann transport, 2 runs (16 atoms, 26 bands): 85 s (3,360 irreducible k-points) and 6.9 min (9,020 irreducible k-points) on 32 vCPUs.", "Together these used 22 vCPU-hours."]}}